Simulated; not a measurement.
{"material": "amorphous Hf₉₄La₆ oxide", "family": "amorphous high-κ oxides", "design": {"base": "Hf", "second": "La", "second_percent": 6, "third": null, "third_percent": 0, "fourth": null, "fourth_percent": 0, "nitrogen": 0}, "nominal_atomic_percent": {"Hf": 31.65, "La": 2.02, "O": 66.33}, "method": "One cell of this glass, which learned potentials quenched from the melt and DFT then relaxed. One cell's values scatter about the glass's. Springs kept the hot anions from pairing. So fast a quench leaves more disorder than a real glass has, and the composition may really crystallise or unmix. VASP then calculated the cells in r²SCAN+rVV10 at one k-point, without spin. A cell counts as relaxed if no force is over 0.15 eV/Å. A learned potential proposes how the ions follow a strain or a field, and directions in which it slides are pinned. That can leave one cell's modulus a fifth too high. The moduli are Voigt's averages, an upper bound. Neighbours are counted within 1.32 times the cation's usual distance to its three nearest anions, and their means are over the cations. The mean bond length averages each kind of bond's median. The formation energy is from the elements' crystals and molecules, whose runs had their own cutoff and k-meshes, with no correction. The electrons' responses are plain r²SCAN's. The spectrum is of independent electrons on a finer mesh, with the empty bands raised by HSE06's shift. Tauc's line is fitted where α is 30,000 to 200,000 per cm, and no gap is given where it ends well below the cells' lowest transitions. The index is at 633 nm, from ε∞ in a finite field, with that spectrum's dispersion.", "check_against_measurements": {"summary": "Against measurements on dense films and bulk glasses of oxides and oxynitrides, this method's mean error, and its root-mean-square error in a change, were: density 1% low and 5% (45 cases); Young's modulus 18% low and 21% (29 cases); index 1% high and 3% (34 cases); dielectric constant κ 3% low and 37% (76 cases); Tauc gap 13% low and 23% (31 cases, and 1 with no value). Over amorphous materials of all sorts, they were 1% high and 2% for 50 bond lengths, and 1% high and 13% for 53 coordination numbers. No formation energy or thermal conductivity was compared.", "properties": {"density": {"bar": "met", "least_change_taken_as_resolved": "12%"}, "Young's modulus": {"bar": "missed, with an error in a change of 21% (23% among films), against a bar of 11% and 64% for predicting no change", "least_change_taken_as_resolved": "26%"}, "refractive index": {"bar": "missed, with an error in a change of 4.1% among films, against a bar of 3.5% and 19% for predicting no change", "least_change_taken_as_resolved": "7%"}, "dielectric constant κ": {"bar": "missed, with an error in a change of 37% (45% among films), against a bar of 15% and 90% for predicting no change", "least_change_taken_as_resolved": "57%"}, "Tauc gap": {"bar": "missed, with an error in a change of 23%, against a bar of 9% and 39% for predicting no change", "least_change_taken_as_resolved": "26%"}, "mean bond length": {"bar": "missed, with an error in a change of 2.7% among films, against a bar of 2% and 22% for predicting no change", "least_change_taken_as_resolved": "4%"}, "mean coordination number": {"bar": "missed, with an error in a change of 13% (15% among films), against a bar of 10% and 69% for predicting no change", "least_change_taken_as_resolved": "17%"}}}, "atoms_in_the_cell": {"Hf": 32, "La": 2, "O": 67}, "density_g_per_cm3": 9.077, "youngs_modulus_gpa": 140.295, "mean_coordination": 6.294, "mean_bond_length_angstrom": 2.131, "formation_energy_ev_per_atom": -3.746, "static_dielectric_constant": 17.721, "refractive_index": 2.069, "tauc_gap_ev": 5.594, "bulk_modulus_gpa": 110.699, "shear_modulus_gpa": 54.43, "electronic_dielectric_constant": 4.161, "hse06_gap_between_levels_at_gamma_ev": 5.38, "failures": [], "structure_from_the_learned_potential": {"cubic_cell_side_angstrom": 10.922, "positions_angstrom": {"Hf": [[1.183, 0.035, 1.668], [5.587, 0.703, 7.738], [6.826, 3.979, 0.618], [9.129, 3.939, 5.207], [3.342, 1.522, 4.446], [7.322, 0.329, 0.952], [7.366, 7.401, 4.108], [1.097, 4.087, 4.156], [2.518, 4.651, 0.515], [0.438, 1.369, 6.399], [5.682, 5.87, 9.323], [9.83, 5.734, 1.705], [3.072, 9.34, 5.664], [9.795, 1.109, 3.48], [9.087, 9.702, 6.307], [0.436, 7.989, 0.006], [3.878, 9.389, 9.887], [2.005, 7.468, 3.141], [6.174, 5.277, 5.84], [9.328, 7.176, 8.505], [4.324, 4.622, 3.246], [6.786, 7.912, 1.03], [8.248, 3.266, 8.255], [6.233, 8.654, 7.621], [2.602, 6.49, 8.671], [0.796, 6.891, 6.087], [4.373, 1.838, 1.407], [0.281, 4.334, 8.096], [10.4, 2.761, 0.435], [2.463, 1.351, 9.529], [4.296, 9.574, 2.522], [3.678, 3.434, 7.005]], "La": [[6.627, 0.829, 4.434], [9.75, 10.702, 9.56]], "O": [[4.625, 7.628, 8.762], [2.368, 9.115, 1.87], [0.171, 10.537, 3.231], [6.891, 4.139, 9.591], [6.224, 2.042, 0.459], [7.286, 1.525, 8.381], [9.937, 7.801, 6.542], [3.091, 5.897, 2.123], [1.408, 4.997, 9.812], [4.175, 2.092, 8.524], [8.268, 2.6, 4.007], [2.36, 4.849, 7.439], [4.963, 2.383, 3.385], [8.144, 0.236, 2.706], [0.101, 4.864, 5.993], [8.751, 4.037, 1.129], [8.887, 1.367, 0.295], [8.234, 6.941, 2.277], [5.662, 10.138, 9.154], [0.532, 4.396, 1.196], [7.75, 9.449, 0.216], [9.231, 5.175, 8.054], [4.465, 4.289, 5.281], [6.406, 6.029, 0.361], [9.989, 3.192, 9.444], [6.935, 10.464, 6.51], [10.536, 8.614, 9.243], [5.867, 5.774, 3.789], [6.158, 8.509, 2.834], [8.273, 9.085, 8.078], [5.58, 0.183, 2.041], [5.126, 4.94, 7.61], [4.538, 9.715, 6.953], [9.515, 0.509, 5.365], [4.77, 1.698, 6.055], [2.046, 0.218, 5.592], [1.903, 5.902, 4.5], [2.234, 2.838, 5.605], [2.573, 10.469, 8.802], [4.373, 10.599, 4.39], [3.832, 5.478, 10.066], [3.637, 0.251, 0.088], [10.873, 9.766, 0.588], [7.194, 7.011, 8.684], [0.172, 1.854, 2.097], [2.93, 2.739, 0.19], [0.414, 7.097, 1.907], [4.903, 3.992, 1.409], [8.109, 5.715, 5.046], [4.904, 8.662, 0.65], [6.242, 7.352, 6.018], [1.381, 2.349, 8.025], [0.727, 1.196, 10.623], [9.834, 2.823, 6.955], [10.2, 4.831, 3.529], [3.709, 8.232, 3.999], [9.77, 6.643, 10.705], [7.366, 3.722, 6.442], [2.963, 0.712, 2.553], [10.853, 2.497, 4.667], [2.5, 7.696, 6.93], [8.309, 8.988, 4.642], [2.634, 3.355, 3.085], [0.522, 6.473, 8.123], [10.605, 10.771, 7.444], [2.294, 7.915, 10.134], [1.219, 8.399, 4.774]]}}, "structure_relaxed_by_dft": {"cubic_cell_side_angstrom": 10.891, "positions_angstrom": {"Hf": [[1.204, 0.054, 1.628], [5.566, 0.704, 7.743], [6.797, 3.973, 0.626], [9.1, 3.931, 5.196], [3.348, 1.513, 4.44], [7.292, 0.326, 0.959], [7.333, 7.389, 4.118], [1.073, 4.062, 4.079], [2.532, 4.639, 0.529], [0.426, 1.369, 6.36], [5.67, 5.839, 9.296], [9.79, 5.731, 1.7], [3.062, 9.313, 5.653], [9.778, 1.083, 3.449], [9.082, 9.667, 6.297], [0.431, 7.964, 10.887], [3.856, 9.352, 9.875], [1.989, 7.462, 3.125], [6.14, 5.255, 5.829], [9.307, 7.146, 8.471], [4.3, 4.63, 3.249], [6.776, 7.885, 1.038], [8.228, 3.243, 8.235], [6.216, 8.629, 7.599], [2.608, 6.472, 8.636], [0.814, 6.841, 6.066], [4.353, 1.85, 1.414], [0.289, 4.315, 8.071], [10.372, 2.772, 0.438], [2.464, 1.35, 9.496], [4.29, 9.544, 2.513], [3.633, 3.415, 6.986]], "La": [[6.613, 0.807, 4.436], [9.698, 10.669, 9.54]], "O": [[4.616, 7.602, 8.74], [2.37, 9.09, 1.84], [0.191, 10.492, 3.193], [6.869, 4.112, 9.565], [6.206, 2.041, 0.472], [7.29, 1.491, 8.402], [9.919, 7.767, 6.514], [3.08, 5.915, 2.111], [1.398, 4.966, 9.788], [4.178, 2.098, 8.523], [8.242, 2.583, 3.992], [2.337, 4.867, 7.381], [4.951, 2.391, 3.384], [8.116, 0.213, 2.707], [0.098, 4.835, 5.961], [8.728, 4.035, 1.11], [8.87, 1.371, 0.335], [8.203, 6.922, 2.287], [5.637, 10.107, 9.144], [0.546, 4.4, 1.233], [7.732, 9.42, 0.21], [9.209, 5.145, 8.027], [4.424, 4.279, 5.269], [6.386, 6.01, 0.36], [9.971, 3.148, 9.408], [6.929, 10.454, 6.518], [10.513, 8.586, 9.204], [5.857, 5.755, 3.775], [6.133, 8.487, 2.841], [8.255, 9.046, 8.058], [5.561, 0.191, 2.043], [5.087, 4.903, 7.593], [4.536, 9.701, 6.936], [9.533, 0.494, 5.34], [4.742, 1.7, 6.057], [2.038, 0.219, 5.578], [1.892, 5.871, 4.46], [2.209, 2.839, 5.545], [2.577, 10.437, 8.758], [4.362, 10.559, 4.388], [3.823, 5.464, 10.042], [3.596, 0.241, 0.104], [10.853, 9.747, 0.57], [7.171, 6.974, 8.633], [0.191, 1.865, 2.093], [2.923, 2.729, 0.178], [0.391, 7.099, 1.903], [4.866, 3.995, 1.4], [8.07, 5.703, 5.055], [4.901, 8.635, 0.653], [6.194, 7.336, 5.996], [1.428, 2.372, 7.976], [0.728, 1.203, 10.586], [9.809, 2.801, 6.929], [10.129, 4.835, 3.521], [3.69, 8.207, 3.988], [9.722, 6.619, 10.661], [7.336, 3.7, 6.441], [2.965, 0.703, 2.558], [10.805, 2.492, 4.634], [2.518, 7.664, 6.902], [8.271, 8.989, 4.634], [2.631, 3.352, 3.015], [0.522, 6.454, 8.101], [10.583, 10.749, 7.436], [2.287, 7.889, 10.098], [1.208, 8.371, 4.771]]}}, "run_times": ["melt and quench on the learned potential PET-MAD-S 1.6 (with VASP's single points, to correct its pressure), 6 runs (101 atoms): 5,408 to 8,003 s each on 4 vCPUs (AMD EPYC, Intel Xeon).", "r²SCAN+rVV10 relaxation in VASP, 6 runs (101 atoms): 375 to 3,070 s each on 16 vCPUs (AMD EPYC, Intel Xeon).", "r²SCAN response to a field in VASP, 4 runs (101 atoms): 1,286 to 3,532 s each on 16 vCPUs (AMD EPYC, Intel Xeon).", "r²SCAN+rVV10 force constants in VASP, 4 runs (101 atoms): 771 to 1,307 s each on 16 vCPUs (AMD EPYC, Intel Xeon).", "r²SCAN+rVV10 elastic constants in VASP, with no result: 1,615 s on 16 vCPUs (AMD EPYC).", "HSE06 levels in VASP, 4 runs (101 atoms): 266 to 381 s each on 16 vCPUs (AMD EPYC, Intel Xeon).", "r²SCAN optical spectrum in VASP, 4 runs (101 atoms): 659 to 1,231 s each on 16 vCPUs (AMD EPYC, Intel Xeon).", "r²SCAN+rVV10 elastic constants in VASP, 5 runs (101 atoms): 1,095 to 2,340 s each on 16 vCPUs (AMD EPYC, Intel Xeon)."]}